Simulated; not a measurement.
{"property": "capture of carriers at a defect's level", "host": "wurtzite GaN", "formula": "GaN", "space_group": "P6_3mc", "defect": "Si on a site of Ga next to an interstitial N", "symbol": "Si_Ga–N_i", "level": "(+1/0)", "series": ["Capture at the levels of Si_Ga–N_i in wurtzite GaN", "Capture at the (+1/0) level of Si_Ga in wurtzite GaN, alone and with a neighbouring defect", "Capture at the (+1/0) level of N_i in wurtzite GaN, alone and with a neighbouring defect"], "method": "Every value is calculated by DFT, and not measured, in our plane-wave PAW DFT code. Each is under its method's name: the screened hybrid HSE06; DD-r²SCAN, which is r²SCAN with a share of 1/ε∞ = 0.184 of unscreened exact exchange; the middle-range hybrid HISS; or plain r²SCAN, whose gap is too narrow. The cell has 156 sites, on r²SCAN's lattice, with one mean-value k-point and smooth cutoffs centred on 480 eV (HSE06 and HISS) and 510 eV (DD-r²SCAN and r²SCAN). Each charge's start came from a search of many sites, shapes and spins in r²SCAN and HSE06, on an earlier build. HSE06 relaxed those starts. To find two states that a downhill path joins, one charge's structure is then given the other charge and relaxed. Each method relaxed both states at those spins, and followed each along the line through the minima, with closed shells kept unpolarised. Lower electronic states were searched for at both minima's structures, and not at the other points. The points take a looser SCF tolerance than the default, which moved a test's energy by under 0.2 meV. Where the carrier leaves its orbital on the defect, the difference of the two curves is extended as a straight line. Levels have Kumagai and Oba's correction (Phys. Rev. B 89, 195205), and count from that method's own band edges. The ions beyond the cell are added, as a second vibration that a point charge displaces, to the relaxation energies, Huang–Rhys factors, light, barriers and cross-sections. Cross-sections follow Alkauskas, Yan and Van de Walle (Phys. Rev. B 90, 075202), on each method's anharmonic curves. All take HSE06's electron–phonon coupling with the bands within 26 meV of the edge, uncorrected for the cell's charge, and a point charge's Sommerfeld factor at HSE06's harmonic mean mass. That analysis is by our own code. There is no spin–orbit coupling, dispersion term, vibrational entropy or narrowing of the gap by vibrations.", "lab_check": {"result": "This kind missed most of the marks that were set before it was compared with measurements. Only its levels passed. The figures are HSE06's, mostly for Si, Ge and GaN, and no gate oxide or silicon nitride was checked.", "levels": "Passed in HSE06 and DD-r²SCAN, and missed in the other two. 55 of 57 were found, and missed by 0.13 eV on average (10% of the gap), and by up to 0.67. DD-r²SCAN's missed by 0.13, HISS's by 0.18 and r²SCAN's by 0.28. Differences within a host missed by 0.14 eV, which is 90% of their mean size, though those over 0.2 eV had the right sign in 93% of pairs. The only three in oxides (Ga₂O₃ and ZnO) were all about 0.4 eV too shallow (34 to 71% of their depth). HSE06's gaps of GaN and AlN are 8% too narrow, and the other hybrids' 5 to 16% too wide. Oxides' gaps may be further off.", "relaxation_energies": "Missed. 20 were too large by 0.17 eV on average (53% of the measured mean), as an offset and not a factor, and the other hybrids' were larger still. In GaN about 0.07 eV of that comes from how the measured ones are defined. Changes within a host were good to 28%, and those over 0.1 eV had the right sign in 96% of pairs. Ten phonon energies were 37% too low, largely as they leave out the ions beyond the cell.", "light": "Missed. All 16 energies were too low, by 0.45 eV on average (17%; DD-r²SCAN's missed by 12% and HISS's by 11%) and by up to 1.3 in ZnO, though changes over 0.2 eV within a host all had the right sign. Ten widths in GaN were within 11% on average, but their order was unreliable.", "cross_sections": "Missed badly. 30 of 44 got a value. The 16 that release under three times their relaxation energy were off by a median factor of 10, and by up to 10⁵. The other 14 were off by a median factor of about 6,000, and by up to 10¹⁰ or more, nearly all too low, as were all 7 at attractive centres.", "barriers": "Missed. The cross-sections' own had a value for only 11, which missed by 0.02 eV on average, or as much as their size. Of the 16 classical barriers on the curves, 8 were under 0.1 eV, and the rest were 0.12 to 2.3 eV. So a high barrier or a small cross-section here doesn't show that the real capture is slow."}, "known_error": "A random sample, of 69 levels of 25 defects, was repeated in HSE06 in a cell about twice as large, at one k-point. In gaps over 2 eV the levels moved by 0.3% of the gap on average, the relaxation energies by 1.5% of their mean and the barriers by 5% of theirs. In narrower gaps those were 1.3%, 7% and 27%, the last mostly in a few cases. Cross-sections typically moved under twofold, but at worst by over 10⁵ (in Ge). By the later, fuller set of those repeats, about one in nine distances between the minima, and one in seven Huang–Rhys factors, moved by 10% or more. Searching 26 crossings in all coordinates changed their barriers by about 20% of their mean, and lowered 5 by over 0.1 eV. In a small cell, VASP's HSE06 repeated 172 sums of the two relaxation energies to 0.3% of their mean in the wider gaps, and to 0.5% in the narrower. In one more it ended in another electronic state, and was 55% higher. A barrier that rests on an extended curve is rough. Searching 61 defects again, with three times the random moves, found a lower state at 7 of their 183 stable charges (4%).", "definitions": "Q is the mass-weighted distance along the straight line from the higher charge's minimum (x = 0) to the lower's (x = 1). A charge's relaxation energy is its energy at the other's structure above its own minimum. Its phonon energy is from the cell's curvature along Q about that minimum, and its Huang–Rhys factor counts the phonons in its relaxation. A barrier on the curves is the least classical energy at which the two states meet, with the carrier at its band's edge. Tunnelling or a crossing off the line can make a real activation energy far lower, and a repulsive centre's field adds to it. Marcus's is (released − λ)²/4λ, for the mean relaxation energy λ, where the two are within twofold. A capture is inverted if it releases more than the final charge's relaxation energy. Light's energies are vertical ones, between the level and that band's edge. They're given where they lie in the gap and both charges keep the carrier on the defect, and don't show that it glows. A width is at half height, for a Gaussian. It takes one vibration along the line for all those in the cell, and so is narrower than they would give wherever soft and stiff ones both take part. A cross-section is for direct capture by many phonons alone, into one final structure, and is the coefficient over √(3kT/m), with the density-of-states mass. It leaves out capture through excited or hydrogen-like states, other vibrations, Auger capture and light, so a real one can be far larger. The carrier is taken to be in its band, though many oxides trap holes by themselves. A host's atom between the sites, with an empty site beside it, has sometimes just swung aside by about 1 Å, with its bonds whole. A small v is a vacancy.", "band_gap_eV": {"HSE06": 3.21, "DD-r²SCAN": 3.69, "HISS": 4.06, "r²SCAN": 2.36}, "level_above_valence_band_eV": {"HSE06": 1.8, "DD-r²SCAN": 2.08, "HISS": 2.22, "r²SCAN": 1.29}, "distance_between_the_minima_u½Å": {"HSE06": 1.78, "DD-r²SCAN": 1.79, "HISS": 1.64, "r²SCAN": 1.81}, "longest_move_of_an_atom_Å": {"HSE06": 0.2, "DD-r²SCAN": 0.21, "HISS": 0.16, "r²SCAN": 0.21}, "part_of_each_relaxation_energy_from_ions_beyond_the_cell_eV": 0.14, "states": [{"charge": 1, "net_spin_μB": 1, "structure_in_HSE06": "One Si lies on a 4-fold site of Ga, with 4 N at 1.69 to 1.78 Å. One N lies 0.72 Å from a 4-fold site of N, with 1 N at 1.34 Å, 1 Si at 1.69 Å and 1 Ga at 1.94 Å. Those two atoms are 1.69 Å apart. Of the host's other atoms, these have drawn apart: Ga–N from 1.95 to 2.60 Å.", "relaxation_energy_eV": {"HSE06": 0.83, "DD-r²SCAN": 0.86, "HISS": 0.85, "r²SCAN": 0.78}, "phonon_energy_meV": {"HSE06": 43, "DD-r²SCAN": 44, "HISS": 47, "r²SCAN": 41}, "Huang_Rhys_factor": {"HSE06": 18.0, "DD-r²SCAN": 18.0, "HISS": 17.0, "r²SCAN": 17.0}}, {"charge": 0, "net_spin_μB": 0, "structure_in_HSE06": "One Si lies on a 4-fold site of Ga, with 4 N at 1.66 to 1.80 Å. One N lies 0.77 Å from a 4-fold site of N, with 1 N at 1.43 Å, 1 Si at 1.66 Å and 1 Ga at 1.86 Å. Those two atoms are 1.66 Å apart.", "relaxation_energy_eV": {"HSE06": 0.74, "DD-r²SCAN": 0.76, "HISS": 0.78, "r²SCAN": 0.69}, "phonon_energy_meV": {"HSE06": 41, "DD-r²SCAN": 41, "HISS": 45, "r²SCAN": 39}, "Huang_Rhys_factor": {"HSE06": 16.0, "DD-r²SCAN": 17.0, "HISS": 16.0, "r²SCAN": 16.0}}], "electron_capture": {"reaction": "Si_Ga–N_i(+1) + e⁻ → Si_Ga–N_i(0)", "centre": "attractive", "energy_released_eV": {"HSE06": 1.41, "DD-r²SCAN": 1.61, "HISS": 1.84, "r²SCAN": 1.08}, "barrier_on_the_curves_eV": {"r²SCAN": 0.07}, "Marcus's_barrier_eV": {"HSE06": 0.12, "DD-r²SCAN": 0.2, "HISS": 0.32, "r²SCAN": 0.04}, "emitted_light_eV": {"HSE06": 0.67, "DD-r²SCAN": 0.85, "HISS": 1.06, "r²SCAN": 0.38}, "its_width_at_0_K_eV": {"HSE06": 0.43, "DD-r²SCAN": 0.44, "HISS": 0.47}, "absorbed_light_that_frees_the_carrier_eV": {"HSE06": 2.24, "DD-r²SCAN": 2.47, "HISS": 2.69, "r²SCAN": 1.86}, "doubts_on_the_cross_section": "An attractive centre often captures much faster through its hydrogen-like states.", "direct_multiphonon_cross_section_at_300_K_cm²": {"HSE06": 2.2e-16, "DD-r²SCAN": 2.2e-17, "HISS": 2.3e-18, "r²SCAN": 3.1e-15}, "its_range_among_the_hybrids_in_decades": 2.0, "in_HSE06": {"coupling_eV_per_u½Å": 0.02, "coupling_taken_at": "Si_Ga–N_i(0)", "Sommerfeld_factor_at_300_K": 7.4, "coefficient_at_300_K_cm³_per_s": 5.8e-09, "cross_section_cm²": {"150 K": 2.3e-16, "450 K": 3e-16}, "its_activation_energy_near_300_K_eV": 0.01}}, "hole_capture": {"reaction": "Si_Ga–N_i(0) + h⁺ → Si_Ga–N_i(+1)", "centre": "neutral", "energy_released_eV": {"HSE06": 1.8, "DD-r²SCAN": 2.08, "HISS": 2.22, "r²SCAN": 1.29}, "barrier_rests_on_an_extended_curve_in": "HSE06, DD-r²SCAN and r²SCAN", "barrier_on_the_curves_eV": {"r²SCAN": 0.08}, "Marcus's_barrier_eV": {"HSE06": 0.33, "DD-r²SCAN": 0.5, "HISS": 0.6, "r²SCAN": 0.1}, "emitted_light_eV": {"HSE06": 0.97, "DD-r²SCAN": 1.22, "HISS": 1.37, "r²SCAN": 0.51}, "its_width_at_0_K_eV": {"HSE06": 0.49, "DD-r²SCAN": 0.5, "HISS": 0.51}, "absorbed_light_that_frees_the_carrier_eV": {"HSE06": 2.54, "DD-r²SCAN": 2.84, "HISS": 3.0, "r²SCAN": 1.98}, "doubts_on_the_cross_section": "With the coupling at Si_Ga–N_i(0) instead, HSE06 gives 2e-19 cm².", "direct_multiphonon_cross_section_at_300_K_cm²": {"HSE06": 2.5e-18, "DD-r²SCAN": 1.2e-19, "HISS": 1.9e-20, "r²SCAN": 2.1e-16}, "its_range_among_the_hybrids_in_decades": 2.1, "in_HSE06": {"coupling_eV_per_u½Å": 0.011, "coupling_taken_at": "Si_Ga–N_i(+1)", "Sommerfeld_factor_at_300_K": 1.0, "coefficient_at_300_K_cm³_per_s": 2.5e-11, "cross_section_cm²": {"150 K": 1.1e-18, "450 K": 6.6e-18}, "its_activation_energy_near_300_K_eV": 0.05}}, "agreement_between_methods": {"the_level_lies": {"in the gap's upper half": "HSE06, DD-r²SCAN, HISS and r²SCAN"}, "the_lower_barrier_on_the_curves_is": {"the electron's": "HSE06, DD-r²SCAN and HISS", "neither, within 0.05 eV or both too high": "r²SCAN"}, "the_electron's_capture_is": {"inverted": "HSE06, DD-r²SCAN, HISS and r²SCAN"}, "the_hole's_capture_is": {"inverted": "HSE06, DD-r²SCAN, HISS and r²SCAN"}, "range_of_λ_among_the_hybrids_as_percent_of_its_mean": 4}, "atoms_in_HSE06": {"orbital_that_takes_the_carrier": "By Löwdin's projections at x = 0.5 and one k-point, which can make like atoms differ, it has 60% on N2 (mostly p) and 14% on N1 (mostly p), and 2% on the half of the atoms that is furthest from the defect.", "bonds_and_near_distances_that_change_most_Å_from_+1_to_0": ["N2–N1 1.341 → 1.429", "Ga4–N6 1.962 → 2.043", "Ga1–N1 1.939 → 1.860", "Ga3–N2 1.898 → 1.837", "Ga2–N2 1.898 → 1.837", "N1–Si1 1.687 → 1.656"], "columns": "atom | place at x = 0, in Å from the defect's middle | move to x = 1, in Å | moments at x = 0 and 1, in μB | Bader charges likewise", "nearest_atoms": ["N1 | 0.16 -0.09 0.82 | 0.06 -0.03 -0.01 | 0.17 0.00 | -1.30 -1.46", "Si1 | -0.16 0.09 -0.82 | 0.00 0.00 0.04 | 0.04 0.00 | 3.13 3.12", "N2 | -0.72 0.42 1.70 | 0.10 -0.06 0.17 | 0.57 0.00 | -0.78 -1.17", "N3 | 1.29 -0.75 -1.35 | 0.00 0.00 -0.01 | 0.00 0.00 | -1.92 -1.91", "N4 | -1.70 -0.69 -1.25 | -0.01 0.00 0.00 | 0.00 0.00 | -1.92 -1.92", "N5 | -0.26 1.82 -1.24 | -0.01 0.01 0.00 | 0.00 0.00 | -1.92 -1.92", "Ga1 | 1.52 -0.88 1.96 | -0.02 0.01 -0.02 | 0.04 0.00 | 1.71 1.73", "Ga2 | -0.32 2.22 2.13 | -0.01 -0.07 -0.01 | 0.02 0.00 | 1.70 1.70", "Ga3 | -2.09 -0.83 2.13 | 0.05 0.05 -0.01 | 0.02 0.00 | 1.70 1.70", "Ga4 | -0.28 0.17 4.56 | 0.00 0.00 -0.13 | 0.01 0.00 | 1.70 1.71", "N6 | -0.27 0.15 6.52 | 0.00 0.00 -0.05 | 0.00 0.00 | -1.68 -1.68"]}, "curves_in_HSE06": {"columns": "x | Q in u½Å | the cell's energy in eV above its own minimum, of Si_Ga–N_i(+1) | of Si_Ga–N_i(0). Brackets mark a point that the curve leaves out, as one charge's electrons are changing their state there or before it, and a dash one that wasn't obtained.", "points": ["-1.99 | -3.53 | 2.389 | (4.589)", "-1.44 | -2.55 | 1.389 | 3.217", "-0.93 | -1.65 | 0.594 | 2.096", "-0.45 | -0.80 | 0.139 | 1.219", "0.00 | 0.00 | 0.000 | 0.598", "0.25 | 0.44 | 0.044 | 0.341", "0.50 | 0.89 | 0.174 | 0.153", "0.75 | 1.33 | 0.390 | 0.039", "1.00 | 1.78 | 0.689 | 0.000", "1.47 | 2.62 | 1.467 | 0.144", "1.97 | 3.49 | (2.391) | 0.605", "2.46 | 4.38 | – | 1.409", "2.97 | 5.28 | – | 2.622"]}, "host_crystal": {"primitive_cell_Å": ["3.1839 0.0000 0.0000", "-1.5920 2.7574 0.0000", "0.0000 0.0000 5.1846"], "supercell_matrix": [[3, -1, 1], [-2, -3, 2], [1, -2, -2]], "nearest_image_Å": 12.6, "means_over_directions_in_r²SCAN": {"optical_permittivity": 5.43, "static_permittivity": 9.95, "mean_longitudinal_optical_phonon_meV": 91}, "masses_of_one_band_and_valley_in_HSE06": {"electron": {"density_of_states": 0.2, "harmonic_mean": 0.2}, "hole": {"density_of_states": 1.4, "harmonic_mean": 0.51}}}, "run_times": ["HSE06 relaxation and search for lower electronic states in our DFT code, 3 runs (157 atoms): 24 to 38 s each on one H100.", "HSE06 in our DFT code: both charges' relaxations, the points of both curves, and the searches for lower electronic states (157 atoms): 194 s on one H100.", "HSE06 relaxation of the perfect supercell, and band edges in the primitive cell, in our DFT code (156 atoms): 19 s on one H200.", "HSE06 electron–phonon couplings with the band edges in our DFT code (157 atoms): 119 s on one H100.", "DD-r²SCAN in our DFT code: both charges' relaxations, the points of both curves, and the searches for lower electronic states (157 atoms): 266 s on one H100.", "DD-r²SCAN relaxation of the perfect supercell, and band edges in the primitive cell, in our DFT code (156 atoms): 17 s on one H200.", "HISS in our DFT code: both charges' relaxations, the points of both curves, and the searches for lower electronic states (157 atoms): 292 s on one H100.", "HISS relaxation of the perfect supercell, and band edges in the primitive cell, in our DFT code (156 atoms): 28 s on one H200.", "r²SCAN in our DFT code: both charges' relaxations, the points of both curves, and the searches for lower electronic states (157 atoms): 875 s on 32 vCPUs (AMD EPYC 9755).", "r²SCAN relaxation of the perfect supercell, and band edges in the primitive cell, in our DFT code (156 atoms): 12 s on one H200."]}